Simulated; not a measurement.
{"formula": "TiSnO4", "space_group": "I4_1md", "property": "point defect", "of": {"defect": "Ti on Sn's site"}, "method": {"name": "HSE06 supercell at one k-point, with the atoms held where r²SCAN left them after a search in PBEsol, and corrected for its size", "program": "VASP 6.6.1, with our DFT code for the band gap and the permittivities, and pydefect 0.10.1 for the correction", "known_error": "This sort of defect wasn't checked systematically, but donors' levels deeper than 0.1 eV were 0.3 eV from measured ones on average, and anion vacancies' 0.5 eV."}, "notes": ["Charges from +2 to −2 were calculated, in a supercell of 96 atoms whose images lie 11.2 Å apart. There, at one mean-value k-point, away from Γ, VASP relaxed 17 defect structures with PBEsol, and then, with r²SCAN, the best at each charge that the defect held. A relaxation stops, often at its first step in the second functional, once it is predicted to gain under 4 meV more in the first or 8 meV in the second, and that gain is counted. One that runs out of steps may have up to 50 meV left. The size correction (after Kumagai and Oba) uses a static permittivity of 26 to 137 by axis.", "Where Ti has a partly filled d or f shell, its levels are less sure, since its structures and spins come from semilocal functionals, and a hybrid too can misplace such a shell.", "An electron that might trap itself beside it wasn't sought. This Ti has no valence electron left to give once the defect's charge is 0, so at +2 the further holes are on the host's atoms. Only the nearest neighbours are listed, so longer bonds may be left out.", "In such a compound of Ti, HSE06's gap may be too wide as well as too narrow, and the levels' depths err with it.", "The remaining notes are on the crystal's structure and ground state.", "The gap in r²SCAN is typically 20 to 30% too narrow, by our tests."], "caution": "Some of these results are doubtful; see the notes after them.", "structure": {"cell": {"a": 6.618, "c": 6.177}, "sites": [["Ti", "4a", 0, 0, 0], ["Sn", "4a", 0, 0, 0.4978], ["O", "8b", 0, 0.1932, 0.7589], ["O", "8b", 0, 0.1965, 0.2363]], "relaxed_in": "r²SCAN", "starting_structure": "a calculated one from the Alexandria database"}, "values": {"host_band_gap_eV": 3.44, "stable_charges": null, "transition_levels": [{"charges": "+2/0", "above_valence_band_eV": null, "below_conduction_band_eV": null}]}, "ground_state": {"method": "r²SCAN", "program": "our DFT code", "energy_above_hull_meV_per_atom": 49, "magnetic_order": "none"}, "notes_on_the_results": {"notes": ["VASP then ran HSE06 on three of the defect's structures and on the perfect cell, with the atoms held. Those are the states that were stable in r²SCAN or might become so, with any other spin that lay lowest in PBEsol but that neither of the two could hold, and the hybrid hasn't tested any other charge. The valence-band top is the perfect cell's highest level, moved by r²SCAN's step from its k-point to the true top, and the gap of 3.4 eV is HSE06's by our DFT code. These values leave out spin–orbit coupling, which hardly changes the ground state's gap.", "The study in r²SCAN has these doubts. A hole traps itself beside it by 0.30 eV, and in the perfect crystal by 0.21 eV, so the defect hardly binds it, and the energy and levels at a charge of +1 aren't counted. Whether a charge more positive than 0 is stable isn't known, since that turns on an energy that this method can't give. The hybrid ran only on its structures, so a level beside a charge of +1 isn't settled here either.", "As the Fermi level rises through the gap, the defect's charge seems to go from +2 to 0. (+2/0) isn't settled, and came out 0.35 eV above the valence-band top and 3.09 eV below the conduction-band bottom. It takes more than one electron at once, but there the charge +1 lies 0.06 eV higher, so near that a negative U isn't shown. No negative state was found to be stable in the gap.", "Counting from the valence-band top, the study from r²SCAN's energies, in the same gap, has (+2/+1) at 0.13 eV; (+1/0) at 0.30 eV. That study's energy at a charge of +1 isn't plain r²SCAN's, whose self-interaction tends to spread a carrier. The trapped hole's energy is taken from its orbital, as calculated in the same structure without that carrier. Not all of that study's levels are settled.", "At a charge of 0, it has 6 O at 1.90 to 2.05 Å, where Sn had 6 O at 2.03 to 2.07 Å. At a charge of +2, it has 6 O at 1.84 to 2.10 Å, where Sn had 6 O at 2.03 to 2.07 Å, and lies 0.3 Å off the site, and one O atom has moved 0.9 Å off its site, and two O have formed a bond of 1.49 Å.", "At a charge of +2, HSE06 leaves a force of 1.1 eV/Å, net of any in the perfect cell, on an atom, so that state might gain up to some tenths of an eV by relaxing. With self-interaction taken out, the study in r²SCAN traps a hole 0.30 eV from the valence-band top, at a charge of +1. Methods can differ by half an eV or more on such a carrier, even on one structure.", "The remaining notes are on the crystal's structure and ground state.", "Another structure of this formula, one from the Materials Project in space group Cmmm, lies 24 meV per atom below the crystal."]}, "run_times": {"this_property": ["Our DFT code, r²SCAN single point (12 atoms, 4×4×4 k-mesh): 8 s on 4 vCPUs (AMD EPYC).", "Our DFT code, HSE06 single point (12 atoms, 4×4×4 k-mesh): 14 s on 16 vCPUs (AMD EPYC).", "Our DFT code, r²SCAN single point with band energies (12 atoms, 5×5×5 k-mesh, bands at 4 k-points): 9 s on 4 vCPUs (AMD EPYC).", "Our DFT code, r²SCAN DFPT Γ-point phonons, permittivity and Born charges with their ground state (12 atoms, 5×5×5 k-mesh, further k-points of its own for the field's response): 26 s on 16 vCPUs (AMD EPYC).", "Our DFT code, r²SCAN DFPT Γ-point phonons with their ground state (12 atoms, 8×8×8 k-mesh): 53 s on 16 vCPUs (AMD EPYC).", "pydefect, finite-size charge corrections, 19 runs: 2 to 5 s each on 4 vCPUs, summing to 49 s.", "Its runs, timed or not, include those on the perfect crystal, and the semilocal search for the defect's structures."]}}